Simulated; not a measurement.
{"property": "hyperfine couplings of a paramagnetic defect, as ESR and ENDOR would see them", "host": "α-quartz SiO₂", "formula": "SiO2", "defect": "C on a site of O next to P on a site of Si", "symbol": "C_O–P_Si", "charge": 1, "spin_S": "1", "method": "Every coupling is calculated by DFT, and not measured, in the plane-wave PAW program VASP 6.6.1 (a patched build), with the tensors as in Szász, Hornos, Marsman and Gali (Phys. Rev. B 88, 075202). Each is under its method's name: the screened hybrid HSE06; DD-PBE0, an unscreened hybrid with a share of 1/ε∞ = 0.417 of exact exchange (with ε∞ from r²SCAN in our DFT code); the meta-GGA r²SCAN; or the GGA PBEsol. With less exact exchange a trapped carrier tends to spread further. The cell has 144 sites, on r²SCAN's lattice from our DFT code, with the Γ point alone, a cutoff of 400 eV and the PAW files C, O, P_GW and Si_GW. The starting structure and the spin came from an earlier search over sites, shapes and spins, in r²SCAN and HSE06 in our DFT code. HSE06 relaxed it at that spin, aiming at forces under 0.05 eV/Å. Each method was then made self-consistent at that one structure and spin, from HSE06's orbitals. The contact term includes VASP's perturbative term for the core's polarisation at C and O, which VASP finds with a GGA's potential in every method. It leaves out the frozen core's polarisation at P and Si. The calculation is scalar-relativistic, with no spin–orbit coupling, and so has no g shift and no orbital term. It has no vibrations either. Nuclear spins, moments and abundances are from EasySpin's table, after Stone (IAEA INDC(NDS)-0658 and 0650).", "lab_check": "For nuclei other than transition-metal guests' own, the method passed its check against 73 measured couplings of 45 centres: HSE06's median error in a coupling's size was 7%, with 65 within 30%. DD-PBE0's was 7%, r²SCAN's 10% and PBEsol's 19%. HSE06's median error in 16 measured quadrupole couplings' sizes was 8%, and 58 of 71 centres had the point group of their source's model. Signs weren't checked, and many of the measured values were read from abstracts or from others' tables. Another 8 measured centres have no finished calculation.", "known_error": "In tests in HSE06 on a few centres, the largest coupling of the atom with the most spin changed by up to 7% in a cell twice as large (5 centres, in SiC, AlN, Si₃N₄ and HfO₂), by up to 3% with a higher cutoff and finer grids (9 centres), and by under 1% when relaxed further (10). In the first two of those tests, weaker couplings changed by up to 11% and 6%. All of those were at the Γ point. For five more centres in smaller cells of InGaZnO₄, In₂O₃ and ZnO, three of them at a mean-value point, the higher cutoff and finer grids changed none by over 4%. In narrower gaps the spin reaches further, and the errors are larger: for Se⁺ in Si, in PBEsol, 512 sites on a mesh changed the nearest Si's coupling by about 20%, and a weaker one by over a factor of two. Each PAW file was tested on a few small radicals or free ions, against all-electron X2C in PySCF in the same functional, with the coupling's operator by our own code. Each isotope below has VASP's error in a for the worst test with s-like spin, and for the worst with pure p or d spin, whose a comes from polarisation alone, where there was such a test. Those errors are percentages of the all-electron HSE06 value, and a positive one lies on the side away from zero. With p or d spin, much of r²SCAN's and PBEsol's difference from HSE06 in a is this error in the core's treatment, so b and the atoms' spins compare the functionals more fairly. The field gradients weren't tested in that way. Quadrupole couplings of B, Zn, Ga, Ge and In may be somewhat off. Searching 61 defects again, with three times the random moves, found a lower state at 7 of their 183 stable charges (4%).", "definitions": "Couplings are for H = S·A·I, with the state's whole spin S, and include the sign of the isotope's magnetic moment. The isotropic part a is the contact term. The axial part b is half of the dipolar principal value of largest size, so an axial tensor has a + 2b along its axis and a − b across it. At g = 2, 28.0 MHz splits a line by 1 mT. Vzz is the electric field gradient's principal value of largest size, and η is |Vxx − Vyy|/|Vzz|. In the methods other than HSE06, b and Vzz are from the principal values whose axes lie nearest to HSE06's. An atom's spin is the net spin, in electrons, of all the space that is nearer to it than to any other atom, so a vacancy's is shared among its neighbours. The parts by angular momentum are those within its PAW sphere, which misses much of a diffuse orbital and can take in some of a neighbour's. Places are in Å from the defect's middle. They and the axes are in the Cartesian frame of the primitive cell below. A small v is a vacancy.", "structure_in_HSE06": {"in_words": "One C lies on a 2-fold site of O, with 1 P at 1.71 Å and 1 Si at 1.82 Å. One P lies on a 4-fold site of Si, with 3 O at 1.53 Å and 1 C at 1.71 Å. Those two atoms are 1.71 Å apart.", "atoms_as_element_x_y_z_spin": ["C 0.50 -0.35 0.60 1.67", "P -0.50 0.35 -0.60 0.06", "O -1.40 -0.71 -1.23 0.05", "O 0.39 0.94 -1.70 0.04", "O -1.40 1.42 0.04 0.04", "Si 1.09 -1.88 1.40 0.02"]}, "spin_on_all_atoms_by_element": {"HSE06": {"C": 1.67, "O": 0.24, "P": 0.06, "Si": 0.02}, "DD-PBE0": {"C": 1.71, "O": 0.21, "P": 0.06, "Si": 0.02}, "r²SCAN": {"C": 1.67, "O": 0.27, "P": 0.05, "Si": 0.01}, "PBEsol": {"C": 1.59, "O": 0.31, "P": 0.07, "Si": 0.03}}, "isotopes": {"¹³C": {"I": "1/2", "γ/2π_MHz/T": 10.708, "natural_abundance_percent": 1.07, "tests_on_radicals": {"with s-like spin": {"all_electron_a_in_HSE06_MHz": 288, "VASP's_error_percent": {"HSE06": 1, "r²SCAN": 9, "PBEsol": 5}}, "with pure p spin": {"all_electron_a_in_HSE06_MHz": 83.2, "VASP's_error_percent": {"HSE06": 5, "r²SCAN": 40, "PBEsol": 19}}, "VASP's_error_in_b_in_HSE06_percent": 3}}, "³¹P": {"I": "1/2", "γ/2π_MHz/T": 17.251, "natural_abundance_percent": 100.0, "tests_on_radicals": {"with s-like spin": {"all_electron_a_in_HSE06_MHz": 1159, "VASP's_error_percent": {"HSE06": 2, "r²SCAN": -4, "PBEsol": 3}}, "with pure p spin": {"all_electron_a_in_HSE06_MHz": 131, "VASP's_error_percent": {"HSE06": 14, "r²SCAN": -21, "PBEsol": 31}}, "VASP's_error_in_b_in_HSE06_percent": -1}}, "²⁹Si": {"I": "1/2", "γ/2π_MHz/T": -8.465, "natural_abundance_percent": 4.6832, "tests_on_radicals": {"with s-like spin": {"all_electron_a_in_HSE06_MHz": -416, "VASP's_error_percent": {"HSE06": 1, "r²SCAN": -5, "PBEsol": 2}}, "with pure p spin": {"all_electron_a_in_HSE06_MHz": -145, "VASP's_error_percent": {"HSE06": 3, "r²SCAN": -15, "PBEsol": 8}}, "VASP's_error_in_b_in_HSE06_percent": -1}}, "¹⁷O": {"I": "5/2", "γ/2π_MHz/T": -5.774, "Q_barn": -0.0256, "natural_abundance_percent": 0.038, "tests_on_radicals": {"with s-like spin": {"all_electron_a_in_HSE06_MHz": -275, "VASP's_error_percent": {"HSE06": 3, "r²SCAN": 15, "PBEsol": 6}}, "with pure p spin": {"all_electron_a_in_HSE06_MHz": -58.8, "VASP's_error_percent": {"HSE06": 5, "r²SCAN": 69, "PBEsol": 19}}, "VASP's_error_in_b_in_HSE06_percent": 2}}}, "about_the_shells": "No symmetry was imposed on the runs. The approximate point group has those of the crystal's operations that keep the nearby atoms within 0.07 Å (0.2 Å in a flexible network, if its bonds match), and the main spins and their couplings within 15%, in HSE06 or on a mesh if one was run. Spins and tensors are averaged over it, since the supercell and its k-point often have less symmetry than the defect. Where they split like nuclei by more than that, the group found is too low. A shell is the nuclei of one element that lie about as far from the defect's middle and whose principal values match within about 5% of the largest, by symmetry or by chance. Its values are their mean, and its place, neighbours and axis are those of one of them. Only the defect's own atoms, those with the most spin and the most strongly coupled are given, and none that lies nearly as close to the defect's image in the next cell. The values are for one frozen structure, whose spin can be gathered on fewer atoms than ESR finds. A real centre that hops or tunnels between like distortions shows their average, and one on another of the host's sites may differ.", "approximate_point_group": "C1", "shells": [{"nucleus": "¹³C", "count": 1, "role": "the defect's own and the one with the most spin in HSE06", "place_Å": "0.50 -0.35 0.60", "neighbours": "1 P at 1.71 Å and 1 Si at 1.82 Å", "spin_on_each_atom": {"HSE06": 1.675, "DD-PBE0": 1.706, "r²SCAN": 1.665, "PBEsol": 1.595}, "spin_in_its_sphere_in_HSE06": {"s": 0.062, "p": 0.817}, "isotropic_a_MHz": {"HSE06": 116, "DD-PBE0": 128, "r²SCAN": 176, "PBEsol": 100}, "core's_part_of_a_in_HSE06_MHz": -84.0, "axial_b_MHz": {"HSE06": -37.7, "DD-PBE0": -37.9, "r²SCAN": -38.0, "PBEsol": -35.5}, "principal_values_in_HSE06_MHz": [156, 152, 40.9], "axis_of_b_in_HSE06": "0.49 -0.61 0.62"}, {"nucleus": "³¹P", "count": 1, "role": "the defect's own", "place_Å": "-0.50 0.35 -0.60", "from_the_nearest_atom_with_the_most_spin_Å": 1.71, "neighbours": "3 O at 1.53 Å and 1 C at 1.71 Å", "spin_on_each_atom": {"HSE06": 0.064, "DD-PBE0": 0.061, "r²SCAN": 0.054, "PBEsol": 0.068}, "spin_in_its_sphere_in_HSE06": {"s": -0.007, "p": -0.006, "d": 0.039}, "isotropic_a_MHz": {"HSE06": -68.8, "DD-PBE0": -80.8, "r²SCAN": -74.0, "PBEsol": -58.0}, "axial_b_MHz": {"HSE06": -5.15, "DD-PBE0": -5.54, "r²SCAN": -5.53, "PBEsol": -4.58}, "principal_values_in_HSE06_MHz": [-79.1, -65.1, -62.3], "axis_of_b_in_HSE06": "0.65 0.18 0.74"}, {"nucleus": "²⁹Si", "count": 1, "place_Å": "1.09 -1.88 1.40", "from_the_nearest_atom_with_the_most_spin_Å": 1.82, "neighbours": "3 O at 1.60 to 1.61 Å and 1 C at 1.82 Å", "spin_on_each_atom": {"HSE06": 0.018, "DD-PBE0": 0.016, "r²SCAN": 0.009, "PBEsol": 0.022}, "spin_in_its_sphere_in_HSE06": {"s": -0.007, "p": -0.009, "d": 0.01}, "isotropic_a_MHz": {"HSE06": 29.7, "DD-PBE0": 33.4, "r²SCAN": 35.7, "PBEsol": 24.6}, "axial_b_MHz": {"HSE06": 1.34, "DD-PBE0": 1.47, "r²SCAN": 1.56, "PBEsol": 1.12}, "principal_values_in_HSE06_MHz": [32.4, 29.4, 27.3], "axis_of_b_in_HSE06": "0.07 1.00 0.05"}, {"nucleus": "¹⁷O", "count": 1, "place_Å": "-1.40 -0.71 -1.23", "from_the_nearest_atom_with_the_most_spin_Å": 2.66, "neighbours": "1 P at 1.53 Å and 1 Si at 1.68 Å", "spin_on_each_atom": {"HSE06": 0.053, "DD-PBE0": 0.048, "r²SCAN": 0.058, "PBEsol": 0.063}, "spin_in_its_sphere_in_HSE06": {"s": 0.002, "p": 0.042}, "isotropic_a_MHz": {"HSE06": -9.18, "DD-PBE0": -9.88, "r²SCAN": -10.3, "PBEsol": -7.82}, "core's_part_of_a_in_HSE06_MHz": 3.67, "axial_b_MHz": {"HSE06": -4.08, "DD-PBE0": -3.82, "r²SCAN": -4.52, "PBEsol": -4.57}, "principal_values_in_HSE06_MHz": [-17.3, -5.91, -4.29], "axis_of_b_in_HSE06": "0.69 -0.22 0.69", "quadrupole_coupling_eQVzz/h_MHz": {"HSE06": -7.19, "DD-PBE0": -7.36, "r²SCAN": -6.96, "PBEsol": -6.75}, "η_in_HSE06": 0.16}, {"nucleus": "¹⁷O", "count": 1, "place_Å": "1.12 -2.96 0.21", "from_the_nearest_atom_with_the_most_spin_Å": 2.7, "neighbours": "2 Si at 1.61 to 1.62 Å", "spin_on_each_atom": {"HSE06": 0.033, "DD-PBE0": 0.029, "r²SCAN": 0.038, "PBEsol": 0.044}, "spin_in_its_sphere_in_HSE06": {"s": 0.003, "p": 0.025}, "isotropic_a_MHz": {"HSE06": -10.6, "DD-PBE0": -10.7, "r²SCAN": -11.7, "PBEsol": -10.3}, "core's_part_of_a_in_HSE06_MHz": 1.98, "axial_b_MHz": {"HSE06": -2.39, "DD-PBE0": -2.15, "r²SCAN": -2.73, "PBEsol": -2.93}, "principal_values_in_HSE06_MHz": [-15.4, -8.74, -7.76], "axis_of_b_in_HSE06": "-0.20 0.94 -0.29", "quadrupole_coupling_eQVzz/h_MHz": {"HSE06": -5.12, "DD-PBE0": -5.24, "r²SCAN": -4.82, "PBEsol": -4.77}, "η_in_HSE06": 0.21}, {"nucleus": "¹⁷O", "count": 1, "place_Å": "0.39 0.94 -1.70", "from_the_nearest_atom_with_the_most_spin_Å": 2.64, "neighbours": "1 P at 1.53 Å and 1 Si at 1.66 Å", "spin_on_each_atom": {"HSE06": 0.036, "DD-PBE0": 0.032, "r²SCAN": 0.04, "PBEsol": 0.045}, "spin_in_its_sphere_in_HSE06": {"s": 0.002, "p": 0.026}, "isotropic_a_MHz": {"HSE06": -8.37, "DD-PBE0": -8.54, "r²SCAN": -9.16, "PBEsol": -7.78}, "core's_part_of_a_in_HSE06_MHz": 2.23, "axial_b_MHz": {"HSE06": -2.53, "DD-PBE0": -2.33, "r²SCAN": -2.87, "PBEsol": -2.94}, "principal_values_in_HSE06_MHz": [-13.4, -6.52, -5.16], "axis_of_b_in_HSE06": "0.49 -0.45 0.75", "quadrupole_coupling_eQVzz/h_MHz": {"HSE06": -7.07, "DD-PBE0": -7.23, "r²SCAN": -6.84, "PBEsol": -6.63}, "η_in_HSE06": 0.19}, {"nucleus": "¹⁷O", "count": 1, "place_Å": "-1.40 1.42 0.04", "from_the_nearest_atom_with_the_most_spin_Å": 2.65, "neighbours": "1 P at 1.53 Å and 1 Si at 1.68 Å", "spin_on_each_atom": {"HSE06": 0.035, "DD-PBE0": 0.032, "r²SCAN": 0.039, "PBEsol": 0.044}, "spin_in_its_sphere_in_HSE06": {"s": 0.001, "p": 0.028}, "isotropic_a_MHz": {"HSE06": -2.13, "DD-PBE0": -2.62, "r²SCAN": -2.5, "PBEsol": -1.21}, "core's_part_of_a_in_HSE06_MHz": 2.49, "axial_b_MHz": {"HSE06": -2.58, "DD-PBE0": -2.39, "r²SCAN": -2.89, "PBEsol": -2.93}, "principal_values_in_HSE06_MHz": [-7.29, 1.31, -0.41], "axis_of_b_in_HSE06": "-0.51 0.64 -0.57", "quadrupole_coupling_eQVzz/h_MHz": {"HSE06": -7.1, "DD-PBE0": -7.25, "r²SCAN": -6.86, "PBEsol": -6.68}, "η_in_HSE06": 0.19}, {"nucleus": "¹⁷O", "count": 1, "place_Å": "0.05 -2.30 2.54", "from_the_nearest_atom_with_the_most_spin_Å": 2.79, "neighbours": "2 Si at 1.60 to 1.62 Å", "spin_on_each_atom": {"HSE06": 0.026, "DD-PBE0": 0.022, "r²SCAN": 0.03, "PBEsol": 0.035}, "spin_in_its_sphere_in_HSE06": {"p": 0.021}, "isotropic_a_MHz": {"HSE06": -1.01, "DD-PBE0": -1.41, "r²SCAN": -1.25, "PBEsol": -0.24}, "core's_part_of_a_in_HSE06_MHz": 1.87, "axial_b_MHz": {"HSE06": -2.11, "DD-PBE0": -1.9, "r²SCAN": -2.38, "PBEsol": -2.52}, "principal_values_in_HSE06_MHz": [-5.22, 1.57, 0.61], "axis_of_b_in_HSE06": "-0.15 0.77 -0.62", "quadrupole_coupling_eQVzz/h_MHz": {"HSE06": -5.26, "DD-PBE0": -5.38, "r²SCAN": -5.0, "PBEsol": -4.93}, "η_in_HSE06": 0.28}], "zero_field_splitting": {"about": "It's for H = D(Sz² − S(S+1)/3) + E(Sx² − Sy²), and has only the electrons' magnetic dipole interaction, in one spin-polarised determinant. That leaves out spin–orbit coupling, which matters beside heavier atoms, or where two spins share one atom or a diatomic. It isn't corrected for spin contamination, which can change it by tens of per cent. A D or an E under about 150 MHz can be wholly the supercell's, and where E is near D/3, D's sign means little. Unless symmetry makes it zero, a small E beside a large D is rough, and is given only as a bound. It missed its check against 8 measured centres in diamond, SiC and h-BN: HSE06's median error in D's size was 42%, with 6 too large, and PBEsol's was 23%.", "D_MHz": {"HSE06": 24095, "DD-PBE0": 25069, "r²SCAN": 25104, "PBEsol": 21167}, "size_of_E_MHz": {"PBEsol": "under 360"}, "axis_in_HSE06": "-0.49 0.62 -0.62"}, "agreement_between_methods": {"about": "Each is against HSE06. The overlap is 1 − Σ|s − s′|/Σ(|s| + |s′|) over all atoms, and is 1 where their spins are the same. The counts and the mean are over the shells above that have a principal value of 5 MHz or more in HSE06, and the mean is of the changes' sizes, in the principal value whose axis lies nearest to that of HSE06's largest.", "DD-PBE0": {"overlap_of_the_atoms'_spins": 0.98, "shells_with_the_same_sign_of_a": "8 of 8", "same_strongest_shell": true, "mean_change_in_the_largest_principal_value_percent": 5}, "r²SCAN": {"overlap_of_the_atoms'_spins": 0.99, "shells_with_the_same_sign_of_a": "8 of 8", "same_strongest_shell": true, "mean_change_in_the_largest_principal_value_percent": 16}, "PBEsol": {"overlap_of_the_atoms'_spins": 0.96, "shells_with_the_same_sign_of_a": "8 of 8", "same_strongest_shell": true, "mean_change_in_the_largest_principal_value_percent": 7}}, "host_crystal": {"space_group": "P3_221", "primitive_cell_Å": ["4.9192 0.0000 0.0000", "-2.4596 4.2602 0.0000", "0.0000 0.0000 5.4160"], "supercell_matrix": [[-2, 1, 0], [-2, -3, 0], [2, 1, 2]], "nearest_image_Å": 13}, "run_times": ["a rough start in PBEsol or PBEsol+U, an HSE06 relaxation, and the couplings in HSE06 and then in the three other methods, in VASP (144 atoms): 5,897 s on 16 vCPUs (AMD EPYC)."]}